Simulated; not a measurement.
{"formula": "Co2Ir", "space_group": "Pnma", "property": "relaxed structure and formation energy", "method": {"name": "r²SCAN", "program": "dft", "known_error": "On magnetic metals in our tests, it missed measured formation enthalpies by 0.08 eV per atom and volumes by 2% on average. Its competing phases and elements may have used any of our builds. Put on one zero, their energies agreed within 0.13 meV per atom in nine of ten, but about one magnetic run in fifty ended in another state."}, "notes": ["A learned potential took the relaxation's first steps, and DFT finished it. No distortion of lower symmetry was looked for, except any that an order of spins or orbitals brings, so the crystal may be unstable against one.", "The values with spin–orbit coupling rest on a further run, with no atom moved and the spins started along c. All the others leave it out.", "The hull is built from a list of measured and predicted phases of these elements, in the same method. Most of those were relaxed by a learned potential and then loosely by DFT, which in a few left the potential's cell as it was.", "In our tests the cohesive energies of 22 transition metals missed by 0.4 eV per atom on average, and a compound carries its elements' errors in proportion.", "The states at the Fermi level are averaged over about 0.1 eV.", "A label such as Co1 counts that element's sites, in the structure's order.", "The formation energy is relative to ferromagnetic fcc Co (lower in r²SCAN than its usual form) and fcc Ir.", "r²SCAN puts the magnetic metals Cr, Fe and Co too low in energy beside many of their compounds, so one that has been made can seem unstable, most of all where that element is among its competing phases. In our tests, the formation energies of CoSb, Co₂P, Zr₂Co, HfCo₂, FeGe, FeSi and Cr₃Si lay about 0.1 to 0.2 eV per atom above measured ones, but those of Pt's alloys with Cr or Fe (CrPt₃, FePt, FePt₃ and Fe₃Pt) lay about as far below.", "The magnetic orders were compared without spin–orbit coupling, which is strong on Ir, and can change which is lowest.", "r²SCAN can give a metal moments that are too large, or that the real one lacks, and can choose the wrong order."], "caution": "Some of these results are doubtful; see the notes after them.", "values": {"formation_energy_eV_per_atom": 0.047, "energy_above_hull_meV_per_atom": 47, "cohesive_energy_eV_per_atom": 5.48, "band_gap_eV": 0.0, "states_at_fermi_level_per_eV_per_atom": 0.88, "unenhanced_sommerfeld_coefficient_mJ_per_K2_per_mol_of_atoms": 2.07, "density_g_per_cm3": 13.93, "volume_Å3_per_atom": 12.32, "magnetic_order": "ferromagnetic", "kind_of_order_is_decided_in_this_method": true, "net_moment_μB_per_formula_unit": 4.8, "formation_energy_with_spin_orbit_eV_per_atom": 0.044, "band_gap_with_spin_orbit_eV": 0.0, "states_at_fermi_level_with_spin_orbit_per_eV_per_atom": 0.9, "dimensions_of_bonding": 3, "is_polar": false, "nearest_neighbours_Å": {"Co–Ir": 2.54}, "neighbours": {"Co1": "5 Ir at 2.54 to 2.65 Å and 7 Co (2 at 2.57, 3 at 2.58 and 2 at 2.62 Å) [cuboctahedron]", "Co2": "5 Ir (2 at 2.57, 2 at 2.59 and 1 at 2.62 Å) and 7 Co at 2.57 to 2.62 Å [cuboctahedron]", "Ir": "10 Co at 2.54 to 2.65 Å and 2 Ir at 2.67 Å [cuboctahedron]"}, "lowest_mixture_of_other_formulas": [{"formula": "Co", "share_of_atoms": 0.667}, {"formula": "Ir", "share_of_atoms": 0.333}], "energy_above_that_mixture_meV_per_atom": 47}, "structure": {"cell": {"a": 5.185, "b": 3.672, "c": 7.763}, "sites": [["Co", "4c", 0.1231, 0.25, 0.0826], ["Co", "4c", 0.119, 0.25, 0.7504], ["Ir", "4c", 0.134, 0.25, 0.4126]], "relaxed_in": "r²SCAN", "before_relaxation": {"source": "a calculated one from the Alexandria database", "space_group": "Pnma", "cell": {"a": 5.156, "b": 3.675, "c": 7.727}, "sites": [["Co", "4c", 0.1214, 0.25, 0.0826], ["Co", "4c", 0.1207, 0.25, 0.7516], ["Ir", "4c", 0.1313, 0.25, 0.4129]]}}, "notes_on_the_results": {"notes": ["Another structure of this formula, one from Alexandria in space group Cm, lies 25 meV per atom below the crystal. That structure has a formation energy of 0.022 eV per atom and 12.2 Å³ per atom, and is listed with 6 atoms in its primitive cell. On its own mesh of k-points, that structure's gap is zero in r²SCAN."]}, "run_times": {"relaxation_and_ground_state": ["The learned potential PET-OMat, first guess at the structure, which DFT may not use (12 atoms): 9 s on 4 vCPUs (Intel Xeon).", "r²SCAN single point, 14 runs (12 atoms): from 26 s (288 k-points, light settings) to 2.1 min (288 k-points, spin-polarised, light settings) on 4 vCPUs (Intel Xeon), summing to 20 min.", "r²SCAN single point, 22 runs (spin-polarised): from 20 s to 55 s (both of those: 24 atoms, 144 k-points, light settings) on 16 vCPUs (Intel Xeon), summing to 12 min.", "r²SCAN relaxation, 3 runs (12 atoms, spin-polarised): from 25 s (280 k-points, 7 steps) to 86 s (240 k-points, 6 steps) on 16 vCPUs (Intel Xeon), summing to 2.9 min.", "r²SCAN single point with band energies (12 atoms, 600 k-points, bands at 250 k-points, spin-polarised): 48 s on 16 vCPUs (Intel Xeon).", "r²SCAN single point with density of states (12 atoms, 128 k-points, 1,024-point k-mesh for the density of states, spin-polarised): 33 s on 16 vCPUs (Intel Xeon).", "r²SCAN+SOC single point with density of states (12 atoms, 128 k-points, 1,024-point k-mesh for the density of states): 91 s on 16 vCPUs (Intel Xeon).", "Together these used 6.1 vCPU-hours."]}}